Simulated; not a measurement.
{"formula": "K5NaCe2(SO4)6", "space_group": "C2/m", "property": "magnetic ground state among collinear orders", "method": {"name": "r²SCAN+U (U = 1 eV on Ce)", "program": "dft", "known_error": "On oxides and halides of Ce and uranium we have tested it on only two measured magnets, which are too few to give its error."}, "notes": ["The moments are spins alone, and a site's is that within a sphere whose radius is about 0.4 of its atom's shortest bond.", "In our tests on UO₂, CeO₂ and CeF₃, the gap in r²SCAN+U was about 1 to 3 eV too narrow (against the measured gaps in Chen and Kaltsoyannis, J. Phys. Chem. C 126, 11426, 2022; Lukens et al., Chemical Science, 2023; and Itoh et al., Journal of Luminescence, 2009)."], "caution": "Some of these results are doubtful; see the notes after them.", "values": {"magnetic_order": "ferromagnetic", "kind_of_order_is_decided_in_this_method": false, "net_moment_μB_per_formula_unit": 2.0, "magnetisation_T": 0.043, "site_moments_μB": {"Ce": 0.96}, "list_of_orders": [{"order": "spins opposed in none of the Ce–Ce pairs at 4.67 Å, none at 5.79 Å and all at 7.73 Å", "energy_meV_per_magnetic_atom": -0.1}, {"order": "spins opposed in all of the Ce–Ce pairs at 4.67 Å, all at 5.79 Å and all at 7.73 Å", "energy_meV_per_magnetic_atom": -0.1}, {"order": "spins opposed in none of the Ce–Ce pairs at 4.67 Å, half at 5.79 Å and none at 7.73 Å", "energy_meV_per_magnetic_atom": 0.0}, {"order": "spins opposed in none of the Ce–Ce pairs at 4.67 Å, half at 5.79 Å and all at 7.73 Å", "energy_meV_per_magnetic_atom": 0.0}, {"order": "parallel spins", "energy_meV_per_magnetic_atom": 0}]}, "structure": {"cell": {"a": 9.212, "b": 16.353, "c": 7.726, "beta": 110.73}, "sites": [["K", "2a", 0, 0, 0], ["K", "8j", 0.2235, 0.3441, 0.6189], ["Na", "2c", 0, 0, 0.5], ["Ce", "4g", 0, 0.3571, 0], ["S", "4i", 0.4032, 0, 0.6928], ["S", "8j", 0.1256, 0.1649, 0.8167], ["O", "4i", 0.2687, 0, 0.5214], ["O", "4i", 0.3569, 0, 0.8599], ["O", "8j", -0.0011, 0.4253, 0.7061], ["O", "8j", 0.0174, 0.1, 0.7208], ["O", "8j", 0.0357, 0.2412, 0.8095], ["O", "8j", 0.2143, 0.1407, 0.011], ["O", "8j", 0.2435, 0.1805, 0.7291]], "relaxed_in": "r²SCAN+U (U = 1 eV on Ce)", "starting_structure": "a measured one from the Crystallography Open Database"}, "ground_state": {"method": "r²SCAN+U", "program": "dft", "energy_above_hull_meV_per_atom": 0}, "notes_on_the_results": {"notes": ["By their coarse meshes of k-points, the list's energies can be several meV off.", "The lowest orders that were compared lie within 1 meV per magnetic atom of each other, so in this method the crystal would order only below about 10 K, if at all, unless other pairs of spins couple more strongly.", "The magnetic order is undecided, since the lowest states are too close to rank with confidence. One of them has opposed spins and no net moment, and the values are for another.", "This is the lowest state found from 13 collinear starts. The list's distances and energies, per Ce, are from rougher runs with fewer k-points, on the structure relaxed from parallel spins. The differences below zero are too small for those runs to tell, and weren't followed up. The list leaves out further states, from 0.0 up.", "An order of the f orbitals shifts atoms by up to 0.01 Å, which is averaged out in the structure that is given. Before that averaging, Ce has 10 O at 2.48 to 2.71 Å.", "The electrons with a U may settle in several states, and this is the lowest that a search found in this cell. The orbitals with a U have less symmetry than the starting structure, and the atoms were free to follow. The moment on Ce is the spin alone, without the orbital moment, which opposes the spin and is usually larger."]}}